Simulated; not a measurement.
{"material": "amorphous Sn₃₉Ga₃₇In₂₄ oxide", "family": "amorphous oxide semiconductors", "design": {"base": "In", "second": "Sn", "second_percent": 39, "third": "Ga", "third_percent": 37, "fourth": null, "fourth_percent": 0}, "nominal_atomic_percent": {"Ga": 13.73, "In": 8.91, "O": 62.89, "Sn": 14.47}, "method": "One cell of this glass, which learned potentials quenched from the melt and DFT then relaxed. One cell's values scatter about the glass's. Springs kept the hot anions from pairing. So fast a quench leaves more disorder than a real glass has, and the composition may really crystallise or unmix. VASP then calculated the cells in r²SCAN+rVV10 at one k-point, without spin. A cell counts as relaxed if no force is over 0.15 eV/Å. A learned potential proposes how the ions follow a strain or a field, and directions in which it slides are pinned. That can leave one cell's modulus a fifth too high. The moduli are Voigt's averages, an upper bound. Neighbours are counted within 1.32 times the cation's usual distance to its three nearest anions, and their means are over the cations. The mean bond length averages each kind of bond's median. The formation energy is from the elements' crystals and molecules, whose runs had their own cutoff and k-meshes, with no correction. The electrons' responses are plain r²SCAN's. ε∞ is from our DFT code, by perturbation theory on a 3×3×3 mesh, with the cells as VASP had relaxed them. The ions' part of κ is VASP's, with Born charges from a finite field at one k-point. The spectrum is VASP's, of independent electrons on a 3×3×3 mesh, with the empty bands raised by HSE06's shift. Tauc's line is fitted where α is 30,000 to 200,000 per cm, and no gap is given where it ends well below the cells' lowest transitions. The index is at 633 nm, from our DFT code's ε∞, with that spectrum's dispersion.", "check_against_measurements": {"summary": "Against measurements on dense films and bulk glasses of oxides and oxynitrides, this method's mean error, and its root-mean-square error in a change, were: density 1% low and 5% (45 cases); Young's modulus 18% low and 21% (29 cases); index 1% high and 3% (34 cases); dielectric constant κ 3% low and 37% (76 cases); Tauc gap 13% low and 23% (31 cases, and 1 with no value). Over amorphous materials of all sorts, they were 1% high and 2% for 50 bond lengths, and 1% high and 13% for 53 coordination numbers. No formation energy or thermal conductivity was compared. Those cases had ε∞ from VASP's finite field at one k-point, so the index and κ with our DFT code's ε∞ haven't been compared with measurements.", "properties": {"density": {"bar": "met", "least_change_taken_as_resolved": "12%"}, "Young's modulus": {"bar": "missed, with an error in a change of 21% (23% among films), against a bar of 11% and 64% for predicting no change", "least_change_taken_as_resolved": "26%"}, "refractive index": {"bar": "missed, with an error in a change of 4.1% among films, against a bar of 3.5% and 19% for predicting no change", "least_change_taken_as_resolved": "7%"}, "dielectric constant κ": {"bar": "missed, with an error in a change of 37% (45% among films), against a bar of 15% and 90% for predicting no change", "least_change_taken_as_resolved": "57%"}, "mean bond length": {"bar": "missed, with an error in a change of 2.7% among films, against a bar of 2% and 22% for predicting no change", "least_change_taken_as_resolved": "4%"}, "mean coordination number": {"bar": "missed, with an error in a change of 13% (15% among films), against a bar of 10% and 69% for predicting no change", "least_change_taken_as_resolved": "17%"}}}, "atoms_in_the_cell": {"Ga": 13, "In": 9, "O": 61, "Sn": 14}, "density_g_per_cm3": 6.396, "youngs_modulus_gpa": 128.244, "mean_coordination": 5.417, "mean_bond_length_angstrom": 2.045, "formation_energy_ev_per_atom": -1.835, "static_dielectric_constant": 15.17, "refractive_index": 2.119, "bulk_modulus_gpa": 117.804, "shear_modulus_gpa": 48.63, "electronic_dielectric_constant": 4.266, "hse06_gap_between_levels_at_gamma_ev": 2.282, "failures": [], "structure_from_the_learned_potential": {"cubic_cell_side_angstrom": 10.618, "positions_angstrom": {"Ga": [[6.546, 0.438, 6.877], [6.935, 8.973, 1.507], [1.098, 4.296, 8.452], [0.985, 10.102, 7.5], [5.604, 9.807, 4.522], [9.197, 9.68, 5.438], [5.758, 7.084, 6.579], [2.029, 2.605, 2.551], [2.71, 8.157, 0.777], [3.277, 5.008, 6.267], [10.431, 4.921, 3.928], [1.445, 6.931, 8.783], [4.294, 0.048, 1.984]], "In": [[3.686, 1.625, 7.576], [5.671, 4.334, 2.394], [4.5, 6.109, 9.208], [9.447, 1.538, 8.229], [1.856, 10.089, 4.135], [4.589, 2.205, 4.432], [1.11, 2.469, 5.582], [7.27, 1.213, 0.344], [2.161, 5.414, 1.153]], "O": [[8.65, 0.097, 9.78], [5.552, 5.848, 3.975], [4.92, 0.536, 5.985], [3.906, 3.181, 6.078], [0.546, 0.287, 9.296], [0.997, 1.203, 1.654], [6.014, 2.774, 0.936], [2.787, 9.894, 1.096], [6.485, 3.158, 4.15], [0.038, 3.013, 9.163], [10.608, 9.5, 1.147], [9.789, 10.515, 7.028], [0.649, 8.562, 8.66], [8.571, 4.831, 4.052], [7.202, 2.202, 6.919], [2.358, 6.74, 7.172], [8.553, 7.51, 8.822], [8.029, 4.69, 7.04], [5.604, 10.288, 0.663], [7.923, 10.48, 1.925], [10.231, 10.581, 4.085], [5.44, 0.64, 3.303], [7.457, 6.953, 5.827], [5.576, 7.798, 8.217], [1.737, 4.056, 6.804], [6.287, 0.078, 8.61], [3.43, 6.931, 1.949], [3.69, 3.592, 2.941], [8.994, 2.194, 1.505], [1.757, 1.111, 6.963], [1.128, 7.257, 0.46], [5.135, 2.846, 8.724], [2.466, 1.426, 4.064], [2.834, 6.147, 4.749], [1.82, 9.238, 6.037], [9.332, 5.302, 0.152], [1.198, 8.168, 3.602], [7.355, 10.084, 5.485], [7.098, 5.827, 1.823], [2.291, 5.378, 9.47], [6.475, 5.282, 9.476], [0.68, 3.328, 3.761], [3.462, 1.623, 1.202], [4.234, 4.875, 0.482], [2.673, 2.481, 9.447], [10.585, 5.771, 5.542], [4.93, 8.228, 5.412], [0.388, 5.808, 2.472], [9.683, 2.576, 6.111], [6.243, 8.373, 3.142], [8.13, 2.698, 9.557], [8.985, 7.844, 3.517], [1.227, 3.62, 1.051], [3.78, 9.36, 3.456], [3.527, 10.611, 9.063], [8.765, 7.963, 0.796], [4.875, 5.505, 7.142], [9.977, 8.126, 6.142], [6.271, 7.942, 0.102], [3.545, 7.893, 9.795], [10.581, 5.813, 8.29]], "Sn": [[9.823, 0.455, 2.172], [8.015, 3.389, 5.384], [9.128, 6.511, 7.049], [10.427, 7.684, 2.128], [4.175, 7.325, 3.744], [1.27, 7.333, 5.559], [9.908, 3.493, 0.339], [7.438, 6.63, 3.725], [2.075, 0.752, 10.454], [9.709, 9.069, 9.84], [4.294, 2.972, 10.55], [5.105, 9.308, 9.434], [6.878, 3.689, 8.355], [7.721, 6.45, 10.528]]}}, "structure_relaxed_by_dft": {"cubic_cell_side_angstrom": 10.592, "positions_angstrom": {"Ga": [[6.524, 0.437, 6.817], [6.912, 8.952, 1.491], [1.273, 4.103, 8.558], [0.97, 10.031, 7.468], [5.575, 9.8, 4.493], [9.165, 9.55, 5.369], [5.78, 7.058, 6.564], [2.004, 2.607, 2.511], [2.683, 8.184, 0.761], [3.292, 4.978, 6.273], [10.392, 4.886, 3.924], [1.422, 6.831, 8.761], [4.251, 0.073, 1.962]], "In": [[3.677, 1.634, 7.503], [5.679, 4.354, 2.368], [4.52, 6.15, 9.206], [9.399, 1.482, 8.221], [1.875, 10.069, 4.191], [4.566, 2.222, 4.368], [1.034, 2.447, 5.568], [7.222, 1.219, 0.322], [2.213, 5.439, 1.238]], "O": [[8.621, 0.054, 9.776], [5.559, 5.836, 3.998], [4.878, 0.514, 5.932], [3.992, 3.193, 6.046], [0.536, 0.273, 9.222], [0.902, 1.298, 1.524], [5.97, 2.775, 0.921], [2.715, 9.923, 1.102], [6.475, 3.144, 4.062], [10.58, 2.955, 9.188], [10.586, 9.492, 1.157], [9.747, 10.446, 6.978], [0.681, 8.502, 8.675], [8.533, 4.854, 4.054], [7.056, 2.24, 6.82], [2.388, 6.663, 7.161], [8.583, 7.45, 8.83], [7.991, 4.676, 7.0], [5.562, 10.267, 0.64], [7.886, 10.467, 1.918], [10.222, 10.577, 4.077], [5.426, 0.663, 3.255], [7.495, 6.966, 5.837], [5.581, 7.817, 8.186], [1.774, 3.959, 6.825], [6.269, 0.112, 8.567], [3.463, 6.983, 1.936], [3.634, 3.642, 2.904], [8.912, 2.216, 1.521], [1.767, 1.058, 6.872], [1.121, 7.232, 0.487], [5.067, 2.855, 8.701], [2.458, 1.43, 4.004], [2.85, 6.104, 4.726], [1.874, 9.161, 6.055], [9.299, 5.277, 0.222], [1.204, 8.159, 3.622], [7.333, 10.046, 5.436], [7.096, 5.856, 1.847], [2.372, 5.365, 9.491], [6.472, 5.268, 9.459], [0.606, 3.263, 3.721], [3.418, 1.661, 1.155], [4.279, 4.917, 0.521], [2.588, 2.573, 9.378], [10.592, 5.695, 5.557], [4.919, 8.207, 5.415], [0.401, 5.821, 2.514], [9.598, 2.527, 6.099], [6.226, 8.358, 3.136], [8.039, 2.648, 9.467], [8.975, 7.926, 3.582], [1.248, 3.684, 1.041], [3.773, 9.35, 3.449], [3.521, 0.077, 9.05], [8.745, 7.931, 0.845], [4.917, 5.472, 7.155], [10.009, 8.055, 6.174], [6.263, 7.92, 0.078], [3.548, 7.937, 9.766], [0.009, 5.663, 8.308]], "Sn": [[9.776, 0.472, 2.168], [7.96, 3.379, 5.346], [9.164, 6.422, 7.074], [10.409, 7.691, 2.16], [4.188, 7.313, 3.746], [1.296, 7.272, 5.549], [9.908, 3.482, 0.387], [7.435, 6.653, 3.747], [2.035, 0.792, 10.388], [9.696, 9.008, 9.833], [4.249, 3.029, 10.514], [5.089, 9.321, 9.393], [6.808, 3.689, 8.295], [7.71, 6.425, 10.521]]}}, "run_times": ["melt and quench on the learned potential PET-MAD-S 1.6, 6 runs (97 to 100 atoms): 4,520 to 6,127 s each on 4 vCPUs (Intel Xeon).", "r²SCAN response to a field in our DFT code, 4 runs (97 atoms): 26 to 35 s each on one H100."]}